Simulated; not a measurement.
{"formula": "Rb3NpV2Se6", "space_group": "C2/m", "property": "orbital make-up of the electronic states", "method": {"name": "r²SCAN+rVV10, with Löwdin's projections of the states", "program": "our DFT code", "known_error": "In our tests on 61 crystals, our DFT code and VASP agreed within 0.05 eV on a centre and 1 point on a share nine times in ten, but another choice of orbitals often changes a share by 10 to 60% of itself, and typically moves a centre by 0.1 eV, or by 0.3 for an early metal's d and 0.7 for a metal's p."}, "notes": ["Our DFT code projects the states on free atoms' orbitals, made orthogonal by Löwdin's method, and our own script averages over energy, so counts and shares are approximate.", "A shell's centre is the mean energy of the middle 80% of its filled states, over all its element's atoms, and its marks are the means around their 10% and 90% points. Its count includes its share of the bonds, so a formally empty shell has one too.", "Energies are from the Fermi level, and states are counted down to −12 eV, or −17 for Rb 4p, Np 6d, V 3d and Se 4p. A shell may have gaps between its marks, so its centre is a mean and needn't be a level. Weight in a distant band can pull a mark far out, and the centre too.", "In reality the 5f states of Np are much changed by spin–orbit coupling and by correlation, which are left out, so their figures are only a rough guide.", "Densities of states are of both spins, and are converged to about 5%, except beside narrow peaks and in dips. Those at the Fermi level are averaged over about 0.1 eV, so beside a steep edge they take in its tail.", "The empty d shell of Rb isn't projected on, though those of Ca, Sr and Ba are. So the other atoms' figures take in part of that weight, and can read up to about a fifth higher than they would beside one of those three.", "The rest of the states lies in shells that aren't named, such as most elements' outer s, or in no orbital, as between the atoms. Most metals' empty p shells aren't projected on, so their neighbours' counts and shares take in part of that weight.", "The d shell of Np is wide enough to take in part of the neighbours' states, so its weight in the filled states and at the Fermi level can be too high.", "These states are calculated without spin–orbit coupling, which would split Rb 4p and Se 4p.", "The remaining notes are on the crystal's structure and ground state.", "A partly filled 5f shell has several states in r²SCAN, and a calculation can end in one that is up to 0.1 eV per atom above the lowest, with another gap and another ranking of the magnetic orders.", "The ground state's moments on neptunium are the spins alone, without the orbital moments that spin–orbit coupling brings. The real moments on neptunium, and their order, may be quite different, or they may vanish.", "Without a U, r²SCAN+rVV10 can turn an insulating sulfide or selenide with moments into a metal, as r²SCAN did GaV₄S₈ in our tests, though most such metals had no gap in HSE06 either.", "r²SCAN+rVV10 can give a metal moments that are too large, or that the real one lacks, and can choose the wrong order."], "caution": "The crystal's structure or ground state is in some doubt; see the notes after the results.", "values": {"filled_shells": {"Rb 4p": {"electrons_per_atom": 6.0, "centre_eV": -11.7, "lower_mark_eV": -12.4, "upper_mark_eV": -11.4}, "Np 6d": {"electrons_per_atom": 2.3, "centre_eV": null, "lower_mark_eV": null, "upper_mark_eV": -1.8}, "Np 5f": {"electrons_per_atom": 4.0, "centre_eV": -0.93, "lower_mark_eV": -2.2, "upper_mark_eV": -0.3}, "V 3d": {"electrons_per_atom": 3.6, "centre_eV": -1.34, "lower_mark_eV": -3.4, "upper_mark_eV": -0.2}, "Se 4p": {"electrons_per_atom": 4.8, "centre_eV": -2.62, "lower_mark_eV": -4.0, "upper_mark_eV": -1.4}}, "states_at_the_fermi_level_per_eV_per_atom": 0.58, "mean_states_per_eV_per_atom_in_ranges_from_the_fermi_level": {"−1.5 to 0 eV": 0.61, "−0.3 to 0 eV": 0.49, "0 to 0.3 eV": 0.28, "0 to 1.5 eV": 0.28}, "shares_at_the_fermi_level_percent": {"V 3d": 79, "Se 4p": 9, "Np 5f": 8, "Np 6d": 2, "the rest": 3}, "states_at_the_fermi_level_per_eV_per_atom_of_its_element": {"Np 6d": 0.11, "Np 5f": 0.57, "V 3d": 2.76, "Se 4p": 0.11}}, "structure": {"cell": {"a": 6.902, "b": 11.954, "c": 8.141, "beta": 106.49}, "sites": [["Rb", "2a", 0, 0, 0], ["Rb", "4g", 0, 0.3377, 0], ["Np", "2d", 0, 0.5, 0.5], ["V", "4h", 0, 0.167, 0.5], ["Se", "4i", 0.2076, 0, 0.6828], ["Se", "8j", 0.2384, 0.3234, 0.6849]], "relaxed_in": "r²SCAN+rVV10", "starting_structure": "a calculated one from the Alexandria database"}, "ground_state": {"method": "r²SCAN+rVV10", "program": "our DFT code", "energy_above_hull_meV_per_atom": 34, "magnetic_order": "ferromagnetic", "kind_of_order_is_decided_in_this_method": false}, "notes_on_the_results": {"notes": ["Part of Np 6d lies far down, among the s bands, which pull its lower mark down to −12.9 eV, and can pull its centre too, which comes out at −4.49 eV, so neither is given as a value.", "Within 1.5 eV of the Fermi level the density of states, per eV and atom and averaged over about 0.1 eV, is highest (1.12) at −0.40 eV. It stays above half of that from −0.83 to −0.23 eV. Unaveraged, it is under 0.002, as in a gap or a very light band, from about +0.19 to +0.64 eV.", "The remaining notes are on the crystal's structure and ground state.", "The magnetic order is undecided, since the states that were compared may fill their orbitals differently.", "The ground state's Fermi level lies about 0.1 eV below a gap of about 0.6 eV, with 1 hole between them for every 12 atoms. r²SCAN puts the filled 5f levels of neptunium too high and the empty ones too low, which can close a gap, and then makes its magnetic order unreliable."]}, "run_times": {"this_property": ["Our DFT code, r²SCAN+rVV10 single point with density of states (12 atoms, 180 k-points, 1,296-point k-mesh for the density of states, spin-polarised): 4.2 min on 16 vCPUs (AMD EPYC)."]}}